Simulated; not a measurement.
{"formula": "RbLi4Cu3F12", "space_group": "Im-3", "property": "magnetic ground state among collinear orders", "method": {"name": "r²SCAN", "program": "dft", "known_error": "On oxides and halides that come out as metals without a U in our tests, it told rightly whether a magnet has a net moment or is an antiferromagnet in 25 of 44, and gave moments to 32 of 38 that have no magnetic order. Its competing phases and elements may have used any of our builds. Put on one zero, their energies agreed within 0.13 meV per atom in nine of ten, but about one magnetic run in fifty ended in another state."}, "notes": ["The moments are spins alone, and a site's is that within a sphere whose radius is about 0.4 of its atom's shortest bond.", "The polarisation is averaged over about 0.1 eV.", "Without a U, r²SCAN can turn an insulating oxide or halide with moments into a metal.", "r²SCAN can give a metal moments that are too large, or that the real one lacks, and can choose the wrong order."], "caution": "Some of these results are doubtful; see the notes after them.", "structure": {"cell": {"a": 7.533}, "sites": [["Rb", "2a", 0, 0, 0], ["Li", "8c", 0.25, 0.25, 0.25], ["Cu", "6b", 0, 0.5, 0.5], ["F", "24g", 0, 0.1734, 0.3261]], "relaxed_in": "r²SCAN", "starting_structure": "a calculated one from the Alexandria database"}, "values": {"magnetic_order": "ferromagnetic", "kind_of_order_is_decided_in_this_method": false, "net_moment_μB_per_formula_unit": 2.0, "magnetisation_T": 0.11, "site_moments_μB": {"Cu": 0.52, "F": 0.04}, "spin_polarisation_at_fermi_level_percent": 100, "whole_band_gap_of_the_insulating_spin_eV": 2.23}, "ground_state": {"method": "r²SCAN", "program": "dft", "energy_above_hull_meV_per_atom": 43}, "notes_on_the_results": {"notes": ["The magnetic order is undecided, since the lowest states are too close to rank with confidence. One of them has opposed spins and no net moment, and the values are for another.", "This is the lowest state found from five collinear starts. With the full k-points, and relaxed only where that promised a gain, the best other state, in which the share of Cu–Cu pairs that are opposed is 1/3 at 3.77 Å, lies within 0.1 meV per Cu of it.", "The ground state's Fermi level lies less than 0.1 eV above a gap of about 0.5 eV, with 2 electrons between them for every 20 atoms, and less than 0.1 eV below a gap of about 1.7 eV, with 1 hole between them for every 20 atoms. A functional without exact exchange, or a high symmetry, can spread out a carrier that the real crystal traps. It is a half-metal, with its gap in the minority spin."]}}